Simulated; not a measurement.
{"step": "CH3CH2CH2CH2* → CH3CH2CH2CH* + H*", "face": "tetragonal WSi₂(112)", "about": "Part of a network of reactions for the thermal atomic layer deposition of WSi2 on itself. The slab was cut from the crystal at rev-vdW-DF2's lattice (a = 3.226, c = 7.858 Å), and is 8.4 Å thick, with its lowest 57% of atoms held and Si outermost. In rev-vdW-DF2 it had the lowest surface energy of 19 endings of 9 low-index faces that aren't polar, each in its smallest cell, at chemical potentials midway between those of the film's equilibria with its two neighbouring solids. In rev-vdW-DF2's tests of this slab with Cl, CO and an adatom, a finer k-mesh than the energies' moved an energy of adsorption by up to 0.005 eV (0.3%), a wider cell (where the site was the same) by 0.04 eV (2.4%), and more held layers by 0.09 eV (5.5%), where the percentages are of those energies' mean size. Its outer atoms shift off their symmetric places, in patterns that lie within 0.02 eV a cell of one another. The film is taken to be this form of the crystal, though it may grow in another, or be amorphous.", "method": "Plane-wave PAW DFT in our DFT code. rev-vdW-DF2 made the structures and vibrations, from starts that learned potentials proposed, and r²SCAN+rVV10, optB88-vdW and RPBE are single points on those structures. optB88-vdW is close kin to rev-vdW-DF2, so their agreement shows little, and RPBE has no dispersion, so it binds large fragments too weakly. A star marks what is adsorbed. Each fragment is alone in its cell on a clean face, where a film that grows is crowded and rough. Energies are electronic, with no zero-point energy unless they say so. The slab is W24Si60, with its lowest 48 atoms held, in a cell of 1.24 nm² by 27.5 Å, with a dipole correction. Its k-mesh is 2×2 shifted for structures and 3×3 for energies, which are extrapolated from a Gaussian smearing of 0.2 eV. Each energy had a search for lower electronic states. rev-vdW-DF2's also tested for a magnet, and the other methods have spin only where it found one. Wavenumbers are with the slab held still, so by the reduced mass the stretch of a bond to one of its atoms is too low, by up to about half where that atom is much the lighter. Reactants and products are each at their lowest found, and apart, from runs that aren't among those timed here. Atoms count as bonded within 1.22 times the sum of their covalent radii plus 0.1 Å, and hollows of different stacking aren't told apart.", "search": "The learned potential PET-MAD began 18 scans and 40 guesses with the bonds half made, and refined the lowest, which it also tried at 24 other places. Another learned potential climbed from 32 copies of the lowest tops. DFT tried 2 of the lowest paths, and a lower one may exist. Moves between sites and conformers are taken to be faster than the step. One calculator jumped between all these structures, which is the likely cause of any warning on its trajectory's energy.", "known_errors": ["Against 15 barriers of small molecules on Ru, Rh, Ir and NiAl, derived from measurements (three are those of functionals that match molecular beams, one of them RPBE), the mean absolute error was 0.41 eV (46% of the mean size) in rev-vdW-DF2, 0.50 (55%) in r²SCAN+rVV10, 0.35 (39%) in optB88-vdW and 0.16 (18%) in RPBE. On average rev-vdW-DF2 put the 7 from the gas 0.56 eV (77%) too low, the 5 splittings on the surface 0.29 eV (31%) too low and the 3 recombinations 0.28 eV (22%) too high. In rev-vdW-DF2, 29 differences between them of over 0.2 eV (0.87 on average) were 58% off, and 86% had the right sign. So rev-vdW-DF2 missed our pass mark (0.2 eV and 25%, with differences under 50% off and 85% right in sign). RPBE met it. Trends between faces are barely tested. No measured case had a halogen, a precursor or a large ligand, or was on Mo or a silicide.", "A random 162 steps were searched again on PET-MAD alone, about three times as hard and from another seed. In rev-vdW-DF2 its top was over 0.1 eV lower (about 14% of a typical barrier) in 24, and that much higher in 11. Only 10 of the lower ones were converged saddles that lead to the products, and those were at most 0.5 eV lower.", "As a test of the program alone, VASP made r²SCAN+rVV10 single points on the same structures for 1099 steps of smaller fragments without spin. Its barriers differed from our DFT code's by a mean 0.004 eV (0.6% of their mean size), and by at most 0.03."], "outcome": "The top is a saddle that was converged on DFT's forces, with a negative curvature along its mode. DFT relaxations from its two sides gave the structures before and after it. Those could stop at 0.05 eV/Å, so either may be a shelf and no true minimum.", "top_above_the_reactants_eV": {"rev-vdW-DF2": 1.57, "r²SCAN+rVV10": 1.57, "optB88-vdW": 1.66, "RPBE": 1.72, "range": "0.15 eV, 9% of their mean size (0.09 eV without RPBE)"}, "reaction_energy_eV": {"rev-vdW-DF2": 0.41, "r²SCAN+rVV10": 0.36, "optB88-vdW": 0.43, "RPBE": 0.45, "range": "0.09 eV, 22% of their mean size (0.07 eV without RPBE)", "signs": "agree"}, "rates": {"about": "By transition-state theory, at kT/h over the highest in free energy of the top and the two sides, with no tunnelling, diffusion or count of equivalent paths. Where two fragments meet, a constant is per site, and is to be multiplied by both coverages. The adsorbate's atoms vibrate harmonically on a rigid slab, with imaginary modes and those under 50 cm⁻¹ raised to that, which understates the entropy of what is loosely bound.", "°C": [200, 300, 400], "forward": {"rev-vdW-DF2_zero_point_change_to_the_top_eV": -0.17, "rev-vdW-DF2_prefactor_over_the_top_at_300_°C_per_s": "5.6e+12", "log10_rate_constant_per_s": {"rev-vdW-DF2": [-2.3, 0.4, 2.3], "r²SCAN+rVV10": [-2.3, 0.4, 2.3], "optB88-vdW": [-3.2, -0.4, 1.6], "RPBE": [-3.8, -0.9, 1.2], "range": [1.5, 1.3, 1.1], "range_without_RPBE": [0.9, 0.8, 0.7]}}, "backward": {"rev-vdW-DF2_zero_point_change_to_the_top_eV": -0.06, "rev-vdW-DF2_prefactor_over_the_top_at_300_°C_per_s": "1.0e+13", "log10_rate_constant_per_s": {"rev-vdW-DF2": [1.2, 3.3, 4.8], "r²SCAN+rVV10": [0.7, 2.9, 4.4], "optB88-vdW": [0.5, 2.8, 4.3], "RPBE": [0.1, 2.4, 4.0], "range": [1.1, 0.9, 0.8], "range_without_RPBE": [0.7, 0.5, 0.5]}}}, "in_rev-vdW-DF2": {"apart": {"CH3CH2CH2CH2*": "C to 1 Si", "CH3CH2CH2CH*": "C to 2 Si", "H*": "H to 1 Si"}, "along_the_path": {"before": {"eV_against_the_top_on_the_structures_mesh": -1.5, "parting_C1–H3_Å": 1.1, "bonded": "C to 1 Si"}, "top": {"eV_against_the_top_on_the_structures_mesh": 0.0, "parting_C1–H3_Å": 1.76, "bonded": "C to 1 Si and 1 W; H to 1 Si and 1 W"}, "after": {"eV_against_the_top_on_the_structures_mesh": -0.1, "parting_C1–H3_Å": 2.33, "bonded": "C to 1 Si and 1 W; H to 1 Si and 1 W"}}, "at_the_top": {"bonds_to_the_slab_Å": {"C1–Si(s)": [1.83], "C1–W(s)": [2.51], "H3–W(s)": [1.83], "H3–Si(s)": [1.86]}, "own_bonds_Å": {"C1–C4": 1.52, "C4–C7": 1.53, "C7–C10": 1.52}, "bader_charge_e": -1.08, "bader_charges_e": {"C1": -0.93, "C4": 0.06, "C7": 0.05, "C10": 0.03}, "work_function_eV": {"clean": 4.63, "with_it": 4.2}, "d_band_centre_of_the_bonded_atoms_when_clean_eV": -0.31, "largest_move_of_a_slab_atom_Å": 0.38, "wavenumbers_cm-1": "705i 37 46 117 141 200 225 252 339 405 518 674 709 835 873 960 1007 1030 1062 1075 1177 1224 1265 1276 1325 1365 1403 1420 1447 1450 1572 2811 2882 2911 2936 2939 2956 2996 3012", "structure_Å": "C1 0.00 0.00 1.17; H2 -0.85 0.60 1.54; H3 0.31 1.56 0.41; C4 1.02 -0.29 2.25; H5 1.86 -0.88 1.84; H6 0.54 -0.94 3.01; C7 1.56 0.95 2.97; H8 1.97 1.66 2.22; H9 0.72 1.48 3.45; C10 2.65 0.61 3.98; H11 3.51 0.14 3.49; H12 2.27 -0.09 4.75; H13 3.00 1.51 4.50; W(s) 0.76 0.68 -1.13; Si(s) -0.58 -1.25 -0.03; Si(s) -0.08 3.10 -0.55"}}, "run_times": ["a search for a fragment's poses with the learned potential PET-MAD (97 atoms): 485 s on 16 vCPUs (AMD EPYC).", "a search for a step's saddles with the learned potential PET-MAD (97 atoms): 927 s on 16 vCPUs (Intel Xeon).", "rev-vdW-DF2 search for a saddle and its ends in our DFT code, with the learned potential PET-MAD choosing the steps (97 atoms): 840 s on 16 vCPUs (Intel Xeon).", "rev-vdW-DF2 relaxation of a slab in our DFT code (84 atoms): 26 s on 16 vCPUs (AMD EPYC).", "rev-vdW-DF2 single point on a slab in our DFT code, with a search for lower electronic states, 3 runs (84 to 97 atoms): 15 to 409 s each on 16 vCPUs (AMD EPYC, Intel Xeon).", "r²SCAN+rVV10 single point on a slab in our DFT code, with a search for lower electronic states, 2 runs (84 to 97 atoms): 90 to 306 s each on 16 vCPUs (AMD EPYC).", "optB88-vdW single point on a slab in our DFT code, with a search for lower electronic states, 2 runs (84 to 97 atoms): 30 to 51 s each on 16 vCPUs (AMD EPYC, Intel Xeon).", "RPBE single point on a slab in our DFT code, with a search for lower electronic states, 2 runs (84 to 97 atoms): 35 to 39 s each on 16 vCPUs (AMD EPYC, Intel Xeon).", "searches for saddles and their ends with a learned potential, and not DFT (97 atoms): 25 s on one shared H100.", "rev-vdW-DF2 force constants of an adsorbate by finite differences in our DFT code, 3 runs (97 atoms): 322 to 523 s each on 16 vCPUs (AMD EPYC, Intel Xeon)."]}